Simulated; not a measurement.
{"molecule": "CrF3", "what": "The cross section and rate for the ionisation of chromium trifluoride by electrons, with its polarisability, in the gas", "formula": "CrF3", "about": "Each species is calculated as one molecule in vacuum, in its lowest form found. Molecules are chosen to fill series, and some have never been made.", "series": ["The ions of MF3, in the gas", "The ions of CrX3, in the gas", "The ions of CrFₙ, in the gas"], "method": {"structure": "The lowest form found of the neutral, a quartet, from starts that the learned potential OrbMol-v2 proposed. It was relaxed in ωB97X-D3(BJ), in PySCF.", "cross_section": "The binary-encounter-Bethe (BEB) model of Kim and Rudd (Phys. Rev. A 50, 3954), a formula with no fitted constant, on the binding and kinetic energies of Hartree–Fock orbitals from PySCF 2.15.1. Those are in def2-TZVP. The level with the largest share (88%) of the orbital that ωB97X-D3(BJ)'s ion lacks is moved to ωB97M-V's vertical ionisation energy, as is any that lies above that, and the others keep Hartree–Fock's energies, which are often too deep. The rates depend strongly on those levels, so they're rougher than the peak. It's the total over all the ions that a collision gives, but leaves out excitation followed by autoionisation. Orbitals of like energies are listed together. Atoms beyond Ne have that basis uncontracted, and SBKJC core potentials, after Huo and Kim (Chem. Phys. Lett. 319, 576). Ionisation from those cores is left out.", "on_G₀W₀'s_levels": "The same sum, on ωB97X-D3(BJ)'s orbitals in that basis, with their binding energies from PySCF's G₀W₀ (density-fitted, by analytic continuation), and with no level moved. Each estimates a band of the photoelectron spectrum, without spin–orbit coupling, though beyond about 20 eV a real band often breaks up into satellites. Levels that DFT puts deeper than 40 eV only keep DFT's energies, and are marked so. A level's make-up is Löwdin's, in the free atoms' orbitals. Each spin has levels of its own, which only roughly stand for the ion's multiplets.", "dipole_and_polarisability": "ωB97M-V without its VV10 term, in PySCF, with all electrons in x2c-TZVPPall and diffuse functions. The polarisability is the electronic part alone, from the dipole in small static fields."}, "checks_against_measurements": ["On 1 measured peak cross section of a transition metal's compound, BEB on Hartree–Fock's levels is off by 0.30 Å² (2.0%), but that is too few to judge. BEB on G₀W₀'s levels is off by 9.7%.", "The rates, and the cross sections away from the peak, aren't checked.", "On 23 measured first photoelectron bands of transition metals' compounds (mostly closed shells), G₀W₀ is off by a mean of 0.25 eV (2.6%) and at most 0.7 eV, which passes the limit of 5% that was set beforehand. Their deeper levels aren't checked.", "On 16 measured polarisabilities (of hydrides, halides, three metallocenes and OsO4), ωB97M-V is off by a mean of 0.31 Å³ (3.6%), which passes the limit of 6% that was set beforehand, as do its trends. It had no case like this one, so this counts as unchecked."], "doubts": ["Some of these results are doubtful; see the notes after them."], "vertical_ionisation_energy_eV": {"ωB97M-V": 11.71, "PBE0-D3(BJ)": 11.69, "r²SCAN-D4": 11.05, "B2GP-PLYP-D3(BJ)": 11.54, "CCSD(T)": 11.71}, "Hartree–Fock_orbitals_[binding_eV,kinetic_eV,electrons]": [[16.0, 119.6, 1, "moved to the ionisation energy"], [16.3, 124.1, 2], [17.1, 84.4, 2], [17.7, 81.2, 7], [18.1, 81.4, 1], [18.9, 85.5, 5], [20.1, 110.7, 1], [20.6, 124.7, 2], [42.4, 107.0, 6], [59.2, 83.8, 1], [63.0, 83.0, 2], [69.4, 85.1, 2], [72.1, 85.4, 1], [97.7, 46.0, 1], [104.9, 46.4, 1], [715.3, 1013.4, 6]], "BEB_cross_section_Å²": {"12 eV": 0.00494, "15 eV": 0.0605, "20 eV": 0.483, "30 eV": 2.17, "50 eV": 4.07, "70 eV": 4.96, "100 eV": 5.48, "200 eV": 5.28, "500 eV": 3.64, "1000 eV": 2.37}, "its_peak": {"eV": 128, "Å²": 5.58}, "BEB_rate_coefficient_for_Maxwellian_electrons_m³_per_s": {"kT = 2 eV": {"value": 1.2e-17, "with_the_methods'_highest_and_lowest_ionisation_energies": [1.2e-17, 1.6e-17]}, "kT = 3 eV": {"value": 1.9e-16, "with_the_methods'_highest_and_lowest_ionisation_energies": [1.9e-16, 2.2e-16]}, "kT = 5 eV": {"value": 2.3e-15, "with_the_methods'_highest_and_lowest_ionisation_energies": [2.3e-15, 2.4e-15]}, "kT = 10 eV": {"value": 2e-14, "with_the_methods'_highest_and_lowest_ionisation_energies": [2e-14, 2.1e-14]}}, "on_G₀W₀'s_levels": {"G₀W₀_levels_[binding_eV,kinetic_eV,electrons,make-up]": [[11.8, 128.9, 1, "74% Cr 3d"], [12.0, 151.0, 2, "60% Cr 3d, 35% F 2p"], [15.0, 87.1, 2, "100% F 2p"], [15.6, 83.3, 7, "96% F 2p"], [15.8, 82.5, 1, "99% F 2p"], [16.5, 92.5, 4, "73% F 2p, 26% Cr 3d"], [16.8, 91.0, 4, "80% F 2p"], [36.7, 108.9, 6, "93% F 2s"], [52.7, 83.2, 1, "100% Cr 3p", "DFT's"], [55.3, 82.4, 2, "98% Cr 3p", "DFT's"], [58.3, 84.0, 3, "99% Cr 3p", "DFT's"], [84.6, 45.5, 1, "99% Cr 3s", "DFT's"], [88.2, 45.9, 1, "99% Cr 3s", "DFT's"], [674.0, 1012.9, 6, "100% F 1s", "DFT's"]], "BEB_cross_section_Å²": {"12 eV": 0.00337, "15 eV": 0.141, "20 eV": 1.21, "30 eV": 3.26, "50 eV": 5.43, "70 eV": 6.4, "100 eV": 6.91, "200 eV": 6.48, "500 eV": 4.39, "1000 eV": 2.83}, "its_peak": {"eV": 118, "Å²": 6.97}, "BEB_rate_coefficient_for_Maxwellian_electrons_m³_per_s": {"kT = 2 eV": 3.1e-17, "kT = 3 eV": 4.3e-16, "kT = 5 eV": 4.3e-15, "kT = 10 eV": 3.1e-14}, "agreement": "Its first level, at 11.84 eV, is 1% above ωB97M-V's vertical ionisation energy. Its peak is 25% above that on Hartree–Fock's levels, and its rate at kT = 3 eV is 124% above theirs."}, "in_ωB97M-V": {"dipole_moment_D": 0.01, "mean_polarisability_Å³": 4.38}, "atoms_in_ωB97X-D3(BJ)_Å": "Cr 0.000 0.000 0.000; F 0.341 1.030 -1.344; F 1.225 -0.330 1.171; F -1.568 -0.702 0.176", "notes_on_the_results": {"doubts": ["CCSD(T) is unsure, since its triples move it by 0.77 eV for the vertical ionisation energy."]}, "run_times": ["ωB97X-D3(BJ) relaxations of a neutral species, with its vibrations, and its single points in four functionals and with spin–orbit coupling, and its ions at that structure, its Hartree–Fock orbitals and its dipole in small fields, in PySCF (4 atoms): 349 s on 4 vCPUs (AMD EPYC).", "ωB97X-D3(BJ) single points of a neutral and its cation, with the neutral's Hartree–Fock orbitals and G0W0 levels, in PySCF (4 atoms): 43 s on 4 vCPUs (AMD EPYC)."]}